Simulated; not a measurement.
{"formula": "Hg5N4", "space_group": "C2/m", "property": "relaxed structure and formation energy", "method": {"name": "r²SCAN+rVV10", "program": "our DFT code", "known_error": "On layered crystals in our tests, it missed measured formation enthalpies by 0.08 eV per atom and volumes by 1.9% on average. Its competing phases and elements may have used any of our builds. Put on one zero, their energies agreed within 0.13 meV per atom in nine of ten, but about one magnetic run in fifty ended in another state."}, "notes": ["DFT took every step of the relaxation. No distortion of lower symmetry was looked for, except any that an order of spins or orbitals brings, so the crystal may be unstable against one.", "The hull is built from a list of measured and predicted phases of these elements, in the same method. Most of those were relaxed by a learned potential and then loosely by DFT, which in a few left the potential's cell as it was.", "A label such as Hg1 counts that element's sites, in the structure's order.", "The formation energy is relative to solid Hg and N₂ molecules.", "Our list of phases has no other structure of this formula, so none was compared.", "With spin–orbit coupling a gap in r²SCAN+rVV10 is usually too narrow, so it needn't be nearer the real one than the gap without."], "caution": "Some of these results are doubtful; see the notes after them.", "structure": {"cell": {"a": 6.453, "b": 14.414, "c": 5.353, "beta": 87.38}, "sites": [["Hg", "2a", 0, 0, 0], ["Hg", "4g", 0, 0.3916, 0], ["Hg", "4i", 0.2579, 0, 0.4895], ["N", "8j", 0.2152, 0.2304, 0.579]], "relaxed_in": "r²SCAN+rVV10", "before_relaxation": {"source": "a calculated one from the Alexandria database", "space_group": "C2/m", "cell": {"a": 6.701, "b": 14.941, "c": 8.023, "beta": 94.26}, "sites": [["Hg", "2a", 0, 0, 0], ["Hg", "4g", 0, 0.3863, 0], ["Hg", "4i", 0.3331, 0, 0.3362], ["N", "8j", 0.2455, 0.2206, 0.5423]]}}, "values": {"formation_energy_eV_per_atom": 0.124, "energy_above_hull_meV_per_atom": 145, "cohesive_energy_eV_per_atom": 2.42, "band_gap_eV": 0.13, "gap_is_direct": false, "least_direct_gap_eV": 0.87, "density_g_per_cm3": 7.07, "volume_Å3_per_atom": 27.63, "magnetic_order": "none", "formation_energy_with_spin_orbit_eV_per_atom": 0.158, "band_gap_with_spin_orbit_eV": 0.0, "states_at_fermi_level_with_spin_orbit_per_eV_per_atom": 0.013, "dimensions_of_bonding": 2, "is_polar": false, "nearest_neighbours_Å": {"N–N": 1.1, "Hg–Hg": 3.12}, "neighbours": {"Hg1": "4 Hg (2 at 3.13 and 2 at 3.17 Å)", "Hg2": "3 Hg (1 at 3.12 and 2 at 3.37 Å)", "Hg3": "6 Hg at 3.13 to 3.37 Å", "N": "1 N at 1.10 Å"}, "lowest_mixture_of_other_formulas": [{"formula": "Hg", "share_of_atoms": 0.556}, {"formula": "N2", "space_group": "P4_2/mnm", "share_of_atoms": 0.444, "formation_energy_eV_per_atom": -0.047, "structure_is_from": "the Materials Project"}], "energy_above_that_mixture_meV_per_atom": 145}, "notes_on_the_results": {"notes": ["The values with spin–orbit coupling rest on a further run, with no atom moved. All the others leave it out. In our tests on six compounds, our DFT code and VASP differed by 0.01 eV per atom on average in the coupling's effect on the formation energy. The states at the Fermi level that it has with the coupling are averaged over about 0.1 eV, and the mesh of k-points doesn't resolve so few.", "With a gap as narrow as this crystal's, r²SCAN+rVV10 can put the wrong valley lowest, as it does in Ge.", "The crystal's relaxation moved far from the starting structure.", "The strongest bonds, judged by their lengths, form layers and separate N₂ groups, and the shortest contact between those is N–N at 2.94 Å. That joins two of one kind of part, and not parts of different kinds.", "Started from a learned potential's guess instead, DFT relaxes the crystal into another form, which isn't clearly lower.", "No moments survive from a start with parallel spins.", "The band gap is indirect, from a point near k = (0.47, 0, 0) to the zone-boundary point k = (0, 0, 0.5). The least direct gap lies at the zone-boundary point k = (0, 0, 0.5). Here k is in the reciprocal axes of the conventional cell.", "With spin–orbit coupling it has no gap, as the valence and conduction bands touch.", "In r²SCAN+rVV10, a gap as narrow as this crystal's is often half the real one, or less."]}, "run_times": {"relaxation_and_ground_state": ["The learned potential PET-MAD, first guess at the structure, which DFT may not use (9 atoms): 22 s on 4 vCPUs (AMD EPYC).", "Our DFT code, r²SCAN+rVV10 single point, 6 runs (9 atoms): from 9 s (48 k-points, light settings) to 33 s (36 k-points, spin-polarised) on 4 vCPUs (Intel Xeon), summing to 95 s.", "Our DFT code, r²SCAN+rVV10 single point, 4 runs (9 atoms): from 8 s (192 k-points) to 11 s (144 k-points, spin-polarised, light settings) on 16 vCPUs (Intel Xeon), summing to 37 s.", "Our DFT code, r²SCAN+rVV10 relaxation, 6 runs (9 atoms): from 10 s (45 k-points, 5 steps) to 24 s (144 k-points, 9 steps) on 16 vCPUs, summing to 85 s.", "Our DFT code, r²SCAN+rVV10 relaxation (9 atoms, 32 k-points, 7 steps): 24 s on 4 vCPUs (Intel Xeon).", "Our DFT code, r²SCAN+rVV10 single point with band energies, 2 runs (9 atoms, 90 k-points): 3 s (bands at 35 k-points) and 5 s (bands at 162 k-points) on 16 vCPUs (AMD EPYC).", "Our DFT code, r²SCAN+rVV10+SOC single point with band energies (9 atoms, 48 k-points, bands at 11 k-points): 10 s on 16 vCPUs (Intel Xeon).", "Our DFT code, r²SCAN+rVV10+SOC single point with density of states (9 atoms, 90 k-points, 720-point k-mesh for the density of states): 4.7 min on 16 vCPUs (Intel Xeon).", "Together these used 2.0 vCPU-hours."]}}